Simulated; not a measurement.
{"formula": "Y3AlO6", "space_group": "Cmc2_1", "property": "phonon spectrum", "method": {"name": "harmonic phonons by finite displacements in r²SCAN", "program": "The DFT code for the forces and phonopy 4.13 for the interpolation, with our own scripts for the force constants and sums", "known_error": "In our tests of r²SCAN on insulators without moments, the highest optical frequency at Γ, without any longitudinal shift, was typically 1.3% from the measured one (91 crystals) and the entropy at 298 K 1.2% (62), with nine in ten within about 6 and 4%, but one soft polar mode was 30% too low."}, "notes": ["The force constants are from frozen waves at 6 distinct wavevectors, on a superlattice that is at least 10 Å across.", "The LO–TO splitting is from Born charges and ε∞ found by perturbation theory with r²SCAN.", "The optical frequencies at Γ are without the shift of the longitudinal modes.", "The sums over the modes are given whether or not the crystal survives to each temperature, and leave out anharmonicity and thermal expansion.", "An instability between the calculated wavevectors could be missed, as could a weak one to a uniform strain.", "The Debye temperature is that of a Debye spectrum with the same mean frequency, and can lie far from the usual one, which rests on the sound waves.", "The dispersion's lines are in the reciprocal axes of the conventional cell, and run from Γ up to the wave that doubles the primitive cell. A point with * is interpolated, which is least sure for the lowest branches, and can make a real mode imaginary. At ζ = 0 the longitudinal modes have their shift for that direction.", "Wavevectors q are in the reciprocal axes of the conventional cell. After ≡ comes the shortest equivalent one.", "The remaining notes are on the crystal's structure and ground state.", "The gap in r²SCAN is typically 20 to 30% too narrow, by our tests."], "caution": "The crystal's structure or ground state is in some doubt; see the notes after the results.", "values": {"has_imaginary_modes": false, "highest_frequency_cm-1": 800, "optical_frequencies_at_gamma_cm-1": [100, 133, 144, 145, 150, 157, 168, 173, 180, 183, 186, 193, 209, 219, 227, 238, 245, 257, 259, 261, 281, 293, 305, 309, 310, 329, 330, 349, 353, 362, 365, 365, 365, 374, 400, 401, 403, 416, 429, 432, 447, 462, 484, 507, 541, 546, 580, 596, 627, 669, 673, 680, 687, 706, 718, 733, 757], "highest_longitudinal_frequency_at_gamma_cm-1": 800, "frequencies_at_zone_boundary_cm-1": {"q = (1, 0, 0) ≡ (0, 1, 0)": [75, 93, 96, 119, 126, 132, 133, 146, 152, 164, 165, 169, 185, 200, 204, 220, 222, 229, 238, 240, 252, 254, 260, 272, 274, 294, 307, 308, 328, 336, 344, 346, 360, 370, 382, 386, 394, 395, 414, 415, 418, 438, 453, 462, 483, 488, 528, 539, 545, 598, 601, 619, 672, 674, 679, 710, 729, 729, 743, 769], "q = (1/2, 1/2, 0)": [80, 88, 89, 93, 125, 142, 148, 163, 164, 169, 171, 173, 180, 183, 191, 194, 219, 235, 238, 244, 252, 273, 278, 282, 293, 301, 302, 319, 333, 339, 345, 349, 359, 364, 370, 372, 380, 381, 411, 418, 429, 443, 447, 462, 482, 499, 535, 536, 546, 588, 602, 622, 670, 672, 685, 706, 726, 731, 754, 755], "q = (0, 0, 1/2)": [87, 87, 103, 103, 120, 120, 142, 142, 161, 161, 172, 172, 194, 194, 218, 218, 245, 245, 246, 246, 257, 257, 266, 266, 285, 285, 309, 309, 318, 318, 343, 343, 360, 360, 396, 396, 410, 410, 427, 427, 456, 456, 469, 469, 474, 474, 530, 530, 540, 540, 594, 594, 687, 687, 695, 695, 700, 700, 779, 779], "q = (1/2, 1/2, 1/2)": [102, 102, 121, 121, 132, 132, 147, 147, 159, 159, 170, 170, 193, 193, 224, 224, 234, 234, 244, 244, 259, 259, 271, 271, 278, 278, 305, 305, 330, 330, 347, 347, 366, 366, 400, 400, 414, 414, 418, 418, 450, 450, 457, 457, 483, 483, 527, 527, 546, 546, 586, 586, 686, 686, 695, 695, 707, 707, 774, 774], "q = (1, 0, 1/2)": [102, 102, 119, 119, 127, 127, 151, 151, 152, 152, 184, 184, 211, 211, 220, 220, 225, 225, 230, 230, 260, 260, 266, 266, 272, 272, 305, 305, 323, 323, 350, 350, 384, 384, 407, 407, 420, 420, 421, 421, 443, 443, 461, 461, 469, 469, 529, 529, 546, 546, 579, 579, 690, 690, 698, 698, 710, 710, 769, 769]}, "dispersion_cm-1": {"(ζ, 0, 0)": {"ζ = 0": [0, 0, 0, 100, 134, 145, 145, 150, 157, 168, 173, 180, 183, 186, 193, 219, 227, 232, 238, 257, 259, 261, 261, 281, 305, 305, 309, 310, 329, 337, 349, 359, 362, 365, 365, 371, 374, 401, 403, 416, 424, 429, 447, 462, 484, 507, 535, 546, 546, 580, 596, 627, 669, 673, 687, 706, 718, 733, 754, 757], "ζ = 1/2*": [59, 63, 111, 123, 125, 129, 132, 149, 164, 170, 175, 181, 187, 188, 193, 205, 220, 223, 237, 242, 259, 262, 272, 281, 282, 299, 311, 326, 336, 342, 346, 350, 350, 359, 372, 376, 380, 398, 402, 416, 427, 441, 446, 466, 476, 507, 532, 538, 543, 589, 602, 622, 670, 672, 685, 713, 719, 731, 751, 757], "ζ = 1": [75, 93, 96, 119, 126, 132, 133, 146, 152, 164, 165, 169, 185, 200, 204, 220, 222, 229, 238, 240, 252, 254, 260, 272, 274, 294, 307, 308, 328, 336, 344, 346, 360, 370, 382, 386, 394, 395, 414, 415, 418, 438, 453, 462, 483, 488, 528, 539, 545, 598, 601, 619, 672, 674, 679, 710, 729, 729, 743, 769]}, "(0, ζ, 0)": {"ζ = 0": [0, 0, 0, 100, 133, 144, 145, 153, 157, 168, 173, 180, 183, 186, 193, 209, 220, 227, 245, 246, 257, 259, 281, 293, 303, 305, 309, 310, 329, 330, 352, 353, 365, 365, 365, 373, 374, 400, 403, 416, 429, 432, 447, 462, 484, 497, 539, 541, 546, 580, 596, 627, 669, 677, 680, 706, 718, 733, 756, 760], "ζ = 1/2*": [48, 55, 99, 104, 129, 133, 136, 149, 152, 166, 175, 177, 183, 183, 191, 210, 231, 232, 243, 243, 255, 258, 275, 283, 287, 302, 307, 316, 324, 330, 343, 346, 361, 369, 373, 380, 380, 403, 410, 416, 423, 431, 448, 476, 478, 490, 534, 539, 544, 591, 598, 624, 670, 675, 680, 706, 724, 732, 750, 764], "ζ = 1": [75, 93, 96, 119, 126, 132, 133, 146, 152, 164, 165, 169, 185, 200, 204, 220, 222, 229, 238, 240, 252, 254, 260, 272, 274, 294, 307, 308, 328, 336, 344, 346, 360, 370, 382, 386, 394, 395, 414, 415, 418, 438, 453, 462, 483, 488, 528, 539, 545, 598, 601, 619, 672, 674, 679, 710, 729, 729, 743, 769]}, "(0, 0, ζ)": {"ζ = 0": [0, 0, 0, 100, 133, 144, 147, 150, 157, 168, 173, 180, 186, 193, 204, 209, 219, 227, 238, 245, 257, 259, 261, 289, 293, 306, 309, 310, 330, 347, 349, 353, 362, 365, 365, 374, 379, 400, 401, 416, 427, 432, 447, 462, 465, 507, 541, 546, 550, 589, 596, 627, 673, 680, 680, 687, 706, 718, 757, 800], "ζ = 1/4*": [51, 55, 101, 118, 123, 132, 136, 141, 158, 160, 172, 172, 181, 200, 204, 218, 230, 230, 247, 250, 254, 257, 277, 280, 283, 297, 305, 313, 330, 334, 341, 352, 356, 363, 373, 392, 392, 408, 418, 419, 436, 446, 459, 463, 466, 488, 533, 537, 544, 580, 588, 613, 680, 684, 685, 696, 702, 710, 763, 794], "ζ = 1/2": [87, 87, 103, 103, 120, 120, 142, 142, 161, 161, 172, 172, 194, 194, 218, 218, 245, 245, 246, 246, 257, 257, 266, 266, 285, 285, 309, 309, 318, 318, 343, 343, 360, 360, 396, 396, 410, 410, 427, 427, 456, 456, 469, 469, 474, 474, 530, 530, 540, 540, 594, 594, 687, 687, 695, 695, 700, 700, 779, 779]}}, "density_of_states": {"bin_width_cm-1": 40, "percent_of_modes": [0, 1, 5, 8, 9, 8, 10, 6, 8, 7, 7, 7, 2, 5, 3, 1, 1, 8, 2, 3]}, "mean_frequency_cm-1": 366, "mean_frequency_by_element_cm-1": {"Y": 195, "Al": 478, "O": 433}, "debye_temperature_of_the_mean_frequency_K": 702, "widest_gap_cm-1": 42, "branch_groups": [{"branches": 46, "range_cm-1": [0, 508], "kinetic_energy_percent": {"O": 54, "Y": 38}}, {"branches": 6, "range_cm-1": [523, 627], "kinetic_energy_percent": {"O": 93}}, {"branches": 6, "range_cm-1": [669, 733], "kinetic_energy_percent": {"O": 73, "Al": 26}}, {"branches": 2, "range_cm-1": [743, 800], "kinetic_energy_percent": {"O": 58, "Al": 41}}], "zero_point_energy_meV_per_atom": 68.0, "vibrational_free_energy_meV_per_atom": {"50 K": 68, "100 K": 67, "200 K": 59, "298 K": 44, "600 K": -38, "1000 K": -202}, "vibrational_entropy_J_per_K_mol_atoms": {"50 K": 0.8, "100 K": 3.8, "200 K": 11.3, "298 K": 18.1, "600 K": 33.0, "1000 K": 45.2}, "isochoric_heat_capacity_J_per_K_mol_atoms": {"50 K": 2.1, "100 K": 7.1, "200 K": 14.9, "298 K": 18.9, "600 K": 23.1, "1000 K": 24.2}, "isochoric_specific_heat_at_298_K_J_per_g_K": 0.486, "mean_on_site_force_constant_N_per_m": {"Y": 244, "Al": 442, "O": 202}, "rms_displacement_along_one_axis_at_298_K_Å": {"Y": 0.064, "Al": 0.064, "O": 0.076}, "rms_displacement_along_one_axis_at_0_K_Å": {"Y": 0.034, "Al": 0.043, "O": 0.054}, "rms_displacement_by_axis_at_298_K_Å": {"Y": {"a": 0.064, "b": 0.066, "c": 0.063}, "Al": {"a": 0.07, "b": 0.064, "c": 0.058}, "O": {"a": 0.079, "b": 0.076, "c": 0.073}}}, "structure": {"cell": {"a": 8.818, "b": 11.051, "c": 5.355}, "sites": [["Y", "4a", 0, 0.1032, 0], ["Y", "8b", 0.1927, 0.3941, 0.0447], ["Al", "4a", 0, 0.3056, 0.5813], ["O", "4a", 0, 0.2864, 0.2539], ["O", "4a", 0, 0.4548, 0.7065], ["O", "8b", 0.153, 0.238, 0.7453], ["O", "8b", 0.1605, 0.0157, 0.2738]], "relaxed_in": "r²SCAN", "starting_structure": "a calculated one from the Materials Project"}, "ground_state": {"method": "r²SCAN", "program": "dft", "energy_above_hull_meV_per_atom": 15, "magnetic_order": "none"}, "notes_on_the_results": {"notes": ["The zone's boundary is listed only where a wave doubles the cell. The softest mode there has 75% of its kinetic energy on Y and 18% on O.", "The remaining notes are on the crystal's structure and ground state.", "Learned potentials relaxed some other structures of this formula and put them higher, and DFT didn't calculate them, so one may still be lower."]}, "run_times": {"this_property": ["r²SCAN single point, 121 runs: from 14 s (20 atoms, 64 k-points) to 5.1 min (40 atoms, 32 k-points) on 4 vCPUs, summing to 1.9 h.", "r²SCAN single point, 25 runs: from 6 s (20 atoms, 64 k-points) to 81 s (40 atoms, 32 k-points) on 16 vCPUs, summing to 6.9 min.", "r²SCAN DFPT permittivity and Born charges with their ground state (20 atoms, 48 k-points, further k-points of its own for the field's response): 8 s on 16 vCPUs (AMD EPYC).", "phonopy, phonon spectrum and thermal properties from given force constants (20 atoms): 5 s on 4 vCPUs (AMD EPYC).", "phonopy, phonon density of states from given force constants (20 atoms): 4 s on 4 vCPUs (Intel Xeon).", "phonopy, phonon dispersion from given force constants (20 atoms): 2 s on 4 vCPUs (AMD EPYC).", "Together these used 9.4 vCPU-hours."]}}